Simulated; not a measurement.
{"formula": "CsRbPb2Sb2", "space_group": "P3m1", "property": "effective masses", "method": {"name": "r²SCAN+rVV10 without spin–orbit coupling or phonons, as the bare bands' conductivity masses, averaged over each edge's carriers at 300 K", "program": "The DFT code and BoltzTraP2 26.3.1", "known_error": "In our tests on two lead chalcogenides, of whose gaps spin–orbit coupling takes much, masses without it were about four times the measured ones or more."}, "notes": ["A carrier's mass is the harmonic mean over directions.", "The distance to the next band is the least at one k-point, among the states within 0.1 eV of the edge.", "Coordinates of k are in the reciprocal axes of the conventional cell.", "The remaining notes are on the crystal's structure and ground state.", "The ground state's two gaps alone don't show whether spin–orbit coupling has inverted the bands.", "Without spin–orbit coupling, the gap in r²SCAN+rVV10 of a compound of Pb, Bi or Po can be far wider than the real one, as it is in PbTe and Bi₂Te₃.", "With spin–orbit coupling a gap in r²SCAN+rVV10 is usually too narrow, unless the bands are inverted, so it needn't be nearer the real one than the gap without."], "caution": "Some of these results are doubtful; see the notes after them.", "structure": {"cell": {"a": 4.591, "c": 13.497}, "sites": [["Cs", "1a", 0, 0, 0], ["Rb", "1b", "1/3", "2/3", 0.5007], ["Pb", "1c", "2/3", "1/3", 0.2159], ["Pb", "1c", "2/3", "1/3", 0.7013], ["Sb", "1a", 0, 0, 0.3211], ["Sb", "1b", "1/3", "2/3", 0.8065]], "relaxed_in": "r²SCAN+rVV10", "starting_structure": "a calculated one from the Open Quantum Materials Database"}, "values": {"electron_mass_mₑ": 0.39, "electron_masses_by_direction_mₑ": {"in the ab plane": 0.28, "along c": 1.8}, "electron_density_of_states_mass_mₑ": 0.61, "effective_density_of_conduction_states_at_300_K_per_cm3": 1.2e+19, "conduction_bottom_at": "Γ", "distance_to_the_next_conduction_band_eV": 0.06, "hole_mass_mₑ": 0.37, "hole_masses_by_direction_mₑ": {"in the ab plane": 0.41, "along c": 0.31}, "hole_density_of_states_mass_mₑ": 1.2, "effective_density_of_valence_states_at_300_K_per_cm3": 3.2e+19, "valence_top_at": "near k = (0.06, 0.04, 0.01)", "distance_to_the_next_valence_band_eV": 0.51}, "ground_state": {"method": "r²SCAN+rVV10", "program": "dft", "energy_above_hull_meV_per_atom": 14, "magnetic_order": "none"}, "notes_on_the_results": {"notes": ["Spin–orbit coupling, which is left out, takes much of HSE06's gap, so the real masses may be far from these, and even several times lighter.", "Spin–orbit coupling may invert these bands, which would make these masses false."]}, "run_times": {"this_property": ["r²SCAN+rVV10 single point with band energies, 2 runs (6 atoms, 144 k-points): 9 s (bands at 1 k-point) and 12 s (bands at 27 k-points) on 4 vCPUs.", "r²SCAN+rVV10 single point with band energies, 5 runs (6 atoms, 144 k-points): from 6 s (bands at 253 k-points) to 30 s (bands at 240 k-points) on 16 vCPUs, summing to 82 s.", "BoltzTraP2, band interpolation and Boltzmann transport (6 atoms, 3 bands, 621 irreducible k-points): 13 s on 4 vCPUs (Intel Xeon).", "Together these used 24 vCPU-minutes."]}}